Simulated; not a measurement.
{"material": "rutile TiO₂ with 1 Mg for Ti and 1 O vacancy in 8 formula units, in the lowest arrangement found, as a (110) film clamped to the lattice of IrO₂", "wanted": "its permittivity, soft modes and gap, as a capacitor's dielectric", "series": ["rutile TiO₂ with 1 Mg for Ti and 1 O vacancy in 8 formula units, in the lowest arrangement found, as a (110) film clamped to the lattice of an electrode: the electrode changes", "rutile TiO₂ with 1 Mg for Ti and 1 O vacancy in 8 formula units, in the lowest arrangement found, as a (hkl) film clamped to the lattice of IrO₂: the film's plane changes"], "method": "Plane-wave PAW DFT in VASP 6.6.1 (a patched build, r10), at 0 K and without spin, in a neutral periodic cell, Ti₇MgO₁₅. It has a cutoff of 600 eV, mostly the GW potentials, a correction for Pulay stress, and 16 k-points, moved a quarter of a step off Γ. The learned potential PET-MAD relaxed all 5 distinct arrangements of the added and missing atoms, and the film keeps the stress-free cell's. It then searched for distortions from 33 shaken starts, and PBEsol relaxed its lowest minimum. The arrangements had two searches, of which the second and longer favoured symmetric ones, and replaced the first only if PBEsol put it 3 meV per formula unit lower. Each functional relaxed the atoms and the lattice itself, and went on downhill wherever a vibration at Γ was unstable, alone or with a strain, whose stiffness was taken from the learned potential. So only distortions with this cell's period were tried. The film is a bulk cell with no surfaces, which can stretch and shear out of its plane. Its strain is counted from the stress-free cell's lattice in the same functional, with the shear that its dopants' order gives it, and is positive in tension. The electrode gives only its lattice, which is relaxed in that functional without spin. The misfit is between the two crystals' lattices, each averaged to its ideal phase's symmetry. Force constants are by central differences: along all 66 directions in PBEsol, and along the soft and polar ones (13 in r²SCAN+rVV10 and 14 in the LDA) in the others, with PBEsol's between the rest. Optical permittivities and Born charges are by perturbation theory, which VASP doesn't have for meta-GGAs. So each permittivity that is labelled r²SCAN+rVV10 has that functional's structure and forces, but PBEsol's optical part and Born charges on that structure. For fields of 1 MV/cm, the atoms are relaxed at fixed strain under the field's forces on their zero-field Born charges, with the symmetry that the field leaves. Gaps are on a finer mesh through Γ. A hybrid's is for the r²SCAN+rVV10 structure, as PBEsol's gap there plus the hybrid's change from it on a coarse mesh. The dielectric-dependent hybrid is PBE0 with its share of exact exchange set to 1 over PBEsol's mean optical permittivity there.", "definitions": "Permittivities are relative and at fixed strain, for one domain with classical ions at 0 K, and have no part from moving walls, hopping defects or carriers. a, b and c are the conventional axes of the ideal rutile structure, as this cell deforms them. Where it shears them, values along a, b and c are along the three perpendicular directions that lie nearest to them. A mean is a third of the trace. A numerical range is for every force constant being 0.1 eV/Å² stiffer or softer, and a permittivity is given as over a value where a direction that carries a dipole is too flat to resolve. The permittivity between two fields is the change in electric displacement over the change in field, each applied to the relaxed cell. An axis's soft mode is the lowest transverse vibration that gives at least a tenth of the ions' permittivity along it, or else the one that gives most. Where several give about a tenth, a slight change in the forces can change which that is. Even with no strain, a film's plane can split equal vibrations, and so their share. A negative frequency is an imaginary one. A polar distortion is one that allows a polarisation which the ions on their ideal sites wouldn't, and may be only a dopant's off-centring. Shifts are from the nearest ideal sites, less the anions' mean shift. Their polarisation has no part from the electrons, and includes that of the atoms that move around a dopant or vacancy, which isn't ferroelectricity. Space groups hold within 0.012 Å, and coordinations are Hoppe's effective ones. A cell's framework is the bonds of the cations on Ti's sites, up to 1.3 times each one's mean length. The cell counts as its phase while it keeps most of the ideal framework's bonds, gains few others, and keeps roughly its shape, so it may be tilted, distorted, or rebuilt around a dopant.", "known_errors": ["Against measurements, where the first method is judged by marks that were set beforehand. In these checks alone, a cell with any polar distortion counts as having a 1/ε of 0, since none of the measured crystals is ferroelectric.", "1/ε of rutile, anatase, SnO₂ and GeO₂ at room temperature, in r²SCAN+rVV10, PBEsol and the LDA: 7 values are off by a mean 27%, 31% and 21%, or with signs −23%, −31% and −19% (mark 20%). That misses.", "1/ε of rutile, titanates and BaZrO₃ under 50 K, in r²SCAN+rVV10, PBEsol and the LDA: 6 values are off by a mean 32%, 49% and 31%, or with signs −27%, −49% and −2.7% (mark 20%). That misses.", "1/ε between undoped oxides or their axes, in r²SCAN+rVV10, PBEsol and the LDA: 20 changes are off by 23%, 24% and 26% of their mean size (mark 50%); the sign is right in 20, 20 and 20 of 20 (mark 80%). That passes. Scored again afterwards, with each polar cell's own permittivity: 20 changes are off by 24%, 26% and 26% of their mean size; the sign is right in 20, 19 and 20 of 20.", "1/ε with doping or alloying, in rutile, perovskites and MgO, where Al in rutile has only a sign, in r²SCAN+rVV10, PBEsol and the LDA: 7 changes are off by 132%, 122% and 136% of their mean size (mark 50%); the sign is right in 8, 5 and 7 of 10 (mark 80%). That misses. Scored again afterwards, with each polar cell's own permittivity: 7 changes are off by 62%, 72% and 63% of their mean size; the sign is right in 8, 6 and 7 of 10.", "Anatase's soft mode under strain, with no measurement on strained rutile, in r²SCAN+rVV10, PBEsol and the LDA: 3 changes are off by 113%, 121% and 62% of their mean size (mark 50%); the sign is right in 3, 3 and 3 of 3 (mark 100%). That misses.", "SrTiO₃'s permittivity between ±1 MV/cm at room temperature, from a fit that is probably extrapolated, and which of two directions in rutile a field lowers more, in r²SCAN+rVV10, PBEsol and the LDA: 1 value is off by 39%, 54% and 17%, or with signs 39%, 54% and 17% (mark 30%); the sign is right in 1, 1 and 1 of 1 (mark 100%). That misses.", "Undoped oxides' soft modes at room temperature, in r²SCAN+rVV10, PBEsol and the LDA: 11 values are off by a mean 17%, 27% and 15%, or with signs −14%, −27% and −9% (mark 15%). That misses.", "Lattice constants from rutile to RuO₂, IrO₂ and SnO₂, in r²SCAN+rVV10, PBEsol and the LDA: 6 changes are off by 10%, 17% and 16% of their mean size (mark 20%); the sign is right in 6, 6 and 6 of 6 (mark 100%). That passes.", "Undoped oxides' lattice constants at room temperature, in r²SCAN+rVV10, PBEsol and the LDA: 12 values are off by a mean 0.2%, 0.3% and 1.2%, or with signs −0.2%, −0.3% and −1.2% (mark 0.5%). That passes.", "Undoped oxides' optical permittivity, which for the first method is PBEsol's on its structure, in r²SCAN+rVV10, PBEsol and the LDA: 7 values are off by a mean 15%, 16% and 15%, or with signs 15%, 16% and 15% (mark 10%). That misses.", "Undoped oxides' gaps, mostly optical ones, in HSE06, the dielectric-dependent hybrid, r²SCAN+rVV10, PBEsol and the LDA: 18 values are off by a mean 8%, 6%, 29%, 42% and 40%, or with signs −2.6%, 3.0%, −29%, −42% and −40% (mark 10%); 11 changes are off by 38%, 20%, 38%, 48% and 43% of their mean size (mark 50%); the sign is right in 10, 11, 10, 9 and 10 of 11 (mark 80%). That passes.", "Undoped rutile TiO₂ is much too soft here. Its permittivity in r²SCAN+rVV10 is about 270 along a and 440 along c, against a measured 90 and 167 at room temperature, and 115 and 251 at 4 K (Samara and Peercy). So it probably turns polar too readily with strain or dopants. In PBEsol even the stress-free crystal distorts, by its vibration at (½, ½, ¼), which the real one doesn't.", "A ferroelectric cell's permittivity is that of one frozen domain. So a dopant or strain that makes it more polar can lower it here, and yet raise it at room temperature, by bringing the Curie point nearer. No such permittivity has a check against measurements.", "A finer k-mesh moved a soft mode's force constant by up to 0.1 eV/Å² in rutile, anatase and SrTiO₃, which is about 3% of a permittivity of 100, and 30% of one of 1,000. Equivalent axes can differ by as much. Four cases were repeated whole on finer meshes, which moved their gaps by under 1%.", "In the first 63 repeats in Quantum ESPRESSO, with other potentials, PBEsol's 1/ε differed by a median 3%. Soft crystals differed more: KTaO₃'s permittivity was about 330 here and 2,500 there, and BaO's 109 and 75.", "A doped cell is one arrangement, and not an average over them. So the arrangement, and the cell's shape, can decide the sign of a change, and of a trend with the share.", "The learned potential slightly favours polar forms. Of the first 135 cells that were searched again from another seed, two ended lower, by 1 and 4 meV per formula unit. "], "doubts": ["Some of these results are doubtful; see the notes after them."], "static_permittivity_normal_to_the_film": {"r²SCAN+rVV10": 76.1, "PBEsol": 73.8, "LDA": 62.5}, "static_permittivity_along_a_b_c": {"r²SCAN+rVV10": [72.0, 72.0, 57.5], "PBEsol": ["over 77", "over 77", 49.5], "LDA": [63.5, 65.2, 82.1]}, "mean_static_permittivity": {"r²SCAN+rVV10": 67.2, "PBEsol": "over 68", "LDA": 70.3}, "principal_static_permittivities": {"r²SCAN+rVV10": [55.2, 67.9, 78.5], "PBEsol": [48.3, 75.0, "over 84"], "LDA": [50.3, 63.3, 97.2]}, "optical_permittivity_along_a_b_c": {"PBEsol on the r²SCAN+rVV10 structure": [6.26, 6.26, 6.6], "PBEsol": [6.19, 6.19, 6.5], "LDA": [6.24, 6.31, 6.66]}, "normal to the film": {"static_permittivity's_numerical_range": {"r²SCAN+rVV10": [73.1, 79.6], "PBEsol": [70.7, 77.4], "LDA": [60.5, 64.7]}, "permittivity_between_fields_of_±1_MV_per_cm": {"r²SCAN+rVV10": 75.6, "PBEsol": 73.8, "LDA": 61.8}, "polarisation_gained_in_each_field_uC_per_cm2": {"r²SCAN+rVV10": [6.83, 6.38], "PBEsol": [6.65, 6.25], "LDA": [5.47, 5.3]}, "energy_stored_in_each_field_J_per_cm3": {"r²SCAN+rVV10": [3.42, 3.14], "PBEsol": [3.35, 3.08], "LDA": [2.72, 2.61]}}, "soft_mode_along_a_b_c_per_cm": {"r²SCAN+rVV10": [34, 34, 151], "PBEsol": [-10, -10, 157], "LDA": [46, 46, 46]}, "its_share_of_the_ions'_permittivity": {"r²SCAN+rVV10": [0.15, 0.15, 0.56], "PBEsol": [0.76, 0.76, 0.17], "LDA": [0.15, 0.13, 0.27]}, "the_cell's_lowest_and_highest_optical_vibration_per_cm": {"PBEsol": [-10, 854]}, "gap_eV": {"r²SCAN+rVV10": 2.6, "PBEsol": 2.24, "LDA": 2.22, "HSE06": 3.82, "dielectric-dependent hybrid": 3.68}, "dielectric-dependent_hybrid's_share_of_exact_exchange": 0.157, "space_group": {"r²SCAN+rVV10": "Cm, whose arrangement is itself polar", "PBEsol": "Cm, whose arrangement is itself polar", "LDA": "P1, with a polar distortion"}, "a_b_c_A": {"r²SCAN+rVV10": [4.491, 4.491, 3.161], "PBEsol": [4.495, 4.495, 3.155], "LDA": [4.454, 4.456, 3.14]}, "angles_deg": {"r²SCAN+rVV10": [89.9, 89.9, 88.1], "PBEsol": [89.9, 89.9, 87.8], "LDA": [89.9, 89.9, 88.1]}, "volume_per_formula_unit_A3": {"r²SCAN+rVV10": 31.86, "PBEsol": 31.85, "LDA": 31.14}, "mean_polar_shift_of_Ti_along_a_b_c_A": {"r²SCAN+rVV10": [0.008, 0.008, -0.185], "PBEsol": [0.008, 0.008, -0.201], "LDA": [0.0, 0.015, -0.182]}, "polarisation_of_the_ions'_shifts_by_formal_charges_uC_per_cm2": {"r²SCAN+rVV10": 30.8, "PBEsol": 33.7, "LDA": 30.9}, "saddles_that_it_left": {"LDA": ["Cm, with a vibration of 33i per cm, for a gain of 0.10 meV per formula unit"]}, "as_a_film": {"normal_along_a_b_c": [0.71, 0.71, 0.0], "electrode's_a_c_A": {"r²SCAN+rVV10": [4.474, 3.161], "PBEsol": [4.472, 3.154], "LDA": [4.44, 3.14]}, "strain_of_a_c_that_sets_the_plane_percent": {"r²SCAN+rVV10": [-2.72, 5.99], "PBEsol": [-2.97, 6.09], "LDA": [-2.74, 6.35]}, "mean_stress_in_the_plane_GPa": {"r²SCAN+rVV10": 3.6, "PBEsol": 2.4, "LDA": 4.2}, "energy_over_the_stress-free_cell_meV_per_formula_unit": {"r²SCAN+rVV10": 95.2, "PBEsol": 90.5, "LDA": 102.4}}, "what_explains_them_in_r²SCAN+rVV10": {"by_element": {"Mg": {"mean_bond_A": 1.991, "shortest_bond_A": 1.932, "coordination": 4.8, "largest_shift_A": 0.2, "mean_PBEsol_born_charge_along_a_b_c_e": [2.38, 2.38, 2.29]}, "Ti": {"mean_bond_A": 1.922, "shortest_bond_A": 1.764, "coordination": 5.1, "largest_shift_A": 0.41, "mean_PBEsol_born_charge_along_a_b_c_e": [5.67, 5.67, 6.05]}, "O": {"largest_shift_A": 0.22, "mean_PBEsol_born_charge_along_a_b_c_e": [-2.8, -2.8, -2.98]}}, "framework's_bonds": {"ideal": 45, "lost": 0, "new": 0}, "cations_on_the_sites_beside_each_anion_vacancy": ["Mg Ti Ti"], "valence_edge": {"over_the_mean_potential_at_the_oxygen_cores_eV": 122.6, "elements'_shares": {"O": 0.99}}, "conduction_edge": {"over_the_mean_potential_at_the_oxygen_cores_eV": 125.19, "elements'_shares": {"Ti": 0.92, "O": 0.08}}}, "changes": {"from": "rutile TiO₂ with 1 Mg for Ti and 1 O vacancy in 8 formula units, in the lowest arrangement found, as a (110) film at 0% biaxial strain", "1000 over the static permittivity normal to the film": {"r²SCAN+rVV10": -1.4, "PBEsol": 0.2, "LDA": 0.6, "methods_agree_on_the_sign": "no"}, "1000 over the mean static permittivity": {"r²SCAN+rVV10": 2.2, "PBEsol": -0.8, "LDA": 0.0, "methods_agree_on_the_sign": "no", "note": "In PBEsol this change is only an estimate, since a direction in this cell is too flat to resolve. With a force constant of 0.02 eV/Å² there, 1000 over that cell's permittivity is 8.7, but it could be from 0 to 14.7."}, "the permittivity between fields of ±1 MV/cm normal to the film": {"r²SCAN+rVV10": 1.4, "PBEsol": -8.1, "LDA": -3.4, "methods_agree_on_the_sign": "too close to tell"}, "the gap, in eV": {"r²SCAN+rVV10": 0.02, "PBEsol": 0.03, "LDA": 0.03, "HSE06": 0.04, "dielectric-dependent hybrid": 0.03, "methods_agree_on_the_sign": "too close to tell"}}, "r²SCAN+rVV10_structure": {"cell_A": [[4.564, 4.564, 0.008], [4.416, -4.416, 0.0], [-4.493, -0.077, -6.326]], "fractional_positions": {"Mg": "0.3379 0.8600 0.7200", "Ti": "0.1213 0.6308 0.2617; 0.8952 0.3905 0.7809; 0.2538 0.2666 0.5332; 0.6271 0.1495 0.2991; 0.0658 0.0049 0.0097; 0.7451 0.7546 0.5093; 0.5065 0.5027 0.0055", "O": "0.3771 0.1814 0.7492; 0.3771 0.5678 0.7492; 0.0243 0.7350 0.4699; 0.4370 0.7356 0.4711; 0.1084 0.3081 0.2269; 0.1084 0.9188 0.2269; 0.1948 0.4960 0.9919; 0.8739 0.0670 0.7512; 0.8739 0.6843 0.7512; 0.5482 0.2537 0.5073; 0.9436 0.2533 0.5067; 0.6239 0.4163 0.2384; 0.3393 0.0051 0.0103; 0.6239 0.8221 0.2384; 0.7983 0.4960 0.9920"}}, "notes_on_the_results": {"doubts": ["The cell has a polar distortion in the LDA but not in r²SCAN+rVV10 and PBEsol, so their static permittivities may lie on opposite sides of a polar instability.", "The dopants have one of several orientations to the film, the same at every strain. In the stress-free cell, PBEsol's permittivity is 75.4 normal to this plane, and 75.4 to 99.3 over the planes that are equivalent without dopants or distortions.", "Since the film keeps the shear of its dopants' order, lengths in its plane differ by up to 1.3% in r²SCAN+rVV10 from those of an unsheared film on that electrode, whose permittivity could differ by tens of percent.", "In r²SCAN+rVV10, PBEsol and the LDA the cell is polar, so its permittivity may be a frozen ferroelectric's, and far from that at room temperature.", "In PBEsol a vibration is so flat that the space group, and the directions of any tilts or polarisation, aren't settled."]}, "run_times": ["a search with the learned potential PET-MAD, 3 runs (12 to 23 atoms): 35 to 64 s each on 16 vCPUs (AMD EPYC, Intel Xeon).", "a search with the learned potential PET-MAD (23 atoms): 130 s on 32 vCPUs (AMD EPYC).", "PBEsol relaxation in VASP, 7 runs (12 to 23 atoms): 133 to 441 s each on 16 vCPUs (AMD EPYC, Intel Xeon).", "PBEsol forces on displaced atoms in VASP, 12 runs (23 atoms): 739 to 1,393 s each on 16 vCPUs (AMD EPYC, Intel Xeon).", "r²SCAN+rVV10 relaxation in VASP, 3 runs (12 to 23 atoms): 968 to 1,300 s each on 16 vCPUs (AMD EPYC).", "PBEsol permittivity and Born charges by perturbation theory in VASP, 3 runs (23 atoms): 821 to 2,779 s each on 16 vCPUs (AMD EPYC, Intel Xeon).", "r²SCAN+rVV10 forces on displaced atoms in VASP, 10 runs (23 atoms): 400 to 1,053 s each on 16 vCPUs (AMD EPYC, Intel Xeon).", "r²SCAN+rVV10 relaxation under constant forces in VASP, 2 runs (23 atoms): 1,451 to 1,527 s each on 16 vCPUs (AMD EPYC).", "r²SCAN+rVV10 levels on a fine mesh in VASP (23 atoms): 444 s on 16 vCPUs (AMD EPYC).", "PBEsol relaxation under constant forces in VASP, 2 runs (23 atoms): 181 to 336 s each on 16 vCPUs (AMD EPYC, Intel Xeon).", "PBEsol levels on a fine mesh in VASP, 3 runs (23 atoms): 246 to 324 s each on 16 vCPUs (AMD EPYC, Intel Xeon).", "LDA relaxation in VASP, 4 runs (12 to 23 atoms): 259 to 546 s each on 16 vCPUs (AMD EPYC).", "LDA forces on displaced atoms in VASP, 7 runs (23 atoms): 150 to 915 s each on 16 vCPUs (AMD EPYC, Intel Xeon).", "LDA permittivity and Born charges by perturbation theory in VASP (23 atoms): 974 s on 16 vCPUs (AMD EPYC).", "LDA relaxation under constant forces in VASP, 2 runs (23 atoms): 129 to 191 s each on 16 vCPUs (AMD EPYC, Intel Xeon).", "LDA levels on a fine mesh in VASP (23 atoms): 245 s on 16 vCPUs (AMD EPYC).", "HSE06 single point in VASP, 2 runs (23 atoms): 557 to 588 s each on 32 vCPUs (AMD EPYC).", "dielectric-dependent hybrid single point in VASP (23 atoms): 597 s on 32 vCPUs (AMD EPYC)."]}